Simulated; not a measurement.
{"formula": "Eu4LuSn3S12", "space_group": "Pmc2_1", "property": "Mössbauer parameters", "of": {"nucleus": "151Eu"}, "method": {"name": "r²SCAN", "program": "dft", "known_error": "In our tests its isomer shifts missed 26 measured ones by 1.3 mm/s on average, of a range of 14."}, "notes": ["The parameters are for atoms at rest. Velocities are for the γ ray of 21.54 keV. The coupling is eQVzz, for the ground level's tabulated quadrupole moment Q of +903 mb (Stone, IAEA, INDC(NDS)-0833, 2021). A site's number counts its element's sites in the structure's order.", "The isomer shift is against EuF₃, from the density at the nucleus by a straight line that is fitted to the measured shifts of 26 sites. It spreads the shifts of Eu(II) about half as widely again as they are measured. For Eu(III) it has held only in oxides and a fluoride. Beside Cl and Br, r²SCAN left that ion partly divalent, and its shift 4 mm/s too low. We haven't compared this nucleus's calculated couplings with measured ones.", "Spin–orbit coupling is left out, which can move the gradients at and beside Eu, Lu and Sn. In our tests it moved some heavy elements' by next to nothing, and Bi's in Bi₂Se₃ by over half.", "The gradients are those of the magnetic state, whose order, uneven filling of the orbitals or slight distortion can give a site a gradient or an asymmetry that the structure's symmetry forbids.", "In a metal, Eu that is really trivalent or of intermediate valence can come out too nearly divalent, with a shift that is several mm/s too low.", "The remaining notes are on the crystal's structure and ground state.", "r²SCAN can make the volume of a compound of divalent Eu 5% too small.", "r²SCAN can choose the wrong magnetic order in a metal."], "caution": "The crystal's structure or ground state is in some doubt; see the notes after the results.", "structure": {"cell": {"a": 3.929, "b": 20.179, "c": 11.44}, "sites": [["Eu", "2a", 0, 0.086, 0], ["Eu", "2a", 0, 0.2581, 0.2242], ["Eu", "2a", 0, 0.3787, 0.5895], ["Eu", "2a", 0, 0.4139, 0.9647], ["Lu", "2a", 0, 0.103, 0.6391], ["Sn", "2b", 0.5, 0.0868, 0.3323], ["Sn", "2b", 0.5, 0.2471, 0.8139], ["Sn", "2b", 0.5, 0.4225, 0.3028], ["S", "2a", 0, 0.0135, 0.2603], ["S", "2a", 0, 0.1569, 0.4162], ["S", "2a", 0, 0.238, 0.662], ["S", "2a", 0, 0.2462, 0.9608], ["S", "2a", 0, 0.4884, 0.239], ["S", "2b", 0.5, 0.0288, 0.5302], ["S", "2b", 0.5, 0.1205, 0.8061], ["S", "2b", 0.5, 0.1553, 0.1504], ["S", "2b", 0.5, 0.317, 0.4107], ["S", "2b", 0.5, 0.3517, 0.1224], ["S", "2b", 0.5, 0.3704, 0.7844], ["S", "2b", 0.5, 0.4776, 0.4999]], "relaxed_in": "r²SCAN", "starting_structure": "a calculated one from the Materials Project"}, "values": {"sites": {"Eu1": {"isomer_shift_mm_per_s": -10.5, "quadrupole_coupling_mm_per_s": null}, "Eu2": {"isomer_shift_mm_per_s": -9.1, "quadrupole_coupling_mm_per_s": null}, "Eu3": {"isomer_shift_mm_per_s": -9.3, "quadrupole_coupling_mm_per_s": 5.69, "Vzz_1e21_V_per_m2": 4.53, "asymmetry": 0.6, "Vzz_axis": "at 81° to its shortest bond (to S)"}, "Eu4": {"isomer_shift_mm_per_s": -9.1, "quadrupole_coupling_mm_per_s": -9.38, "Vzz_1e21_V_per_m2": -7.46, "asymmetry": 0.13, "Vzz_axis": "along a"}}, "mean_isomer_shift_mm_per_s": -9.5}, "ground_state": {"method": "r²SCAN", "program": "dft", "energy_above_hull_meV_per_atom": 0, "magnetic_order": "ferrimagnetic", "kind_of_order_is_decided_in_this_method": false}, "notes_on_the_results": {"notes": ["At Eu1 the quadrupole coupling comes out as 7.31 mm/s in size. That isn't given as a value, since a coarser mesh of k-points changes it by 2.80 mm/s.", "At Eu2 the quadrupole coupling comes out as 5.63 mm/s in size. That isn't given as a value, since a coarser mesh of k-points changes it by 2.47 mm/s.", "At Eu4, a coarser mesh of k-points changes the quadrupole coupling by 1.46 mm/s.", "No hyperfine field is given, since in our tests at Eu and Gd its contact part was 3 to 8 times the whole measured field.", "The remaining notes are on the crystal's structure and ground state.", "The magnetic order is undecided, since the lowest states are too close to rank with confidence.", "r²SCAN puts europium's filled 4f states too high, which often closes a gap, and then makes its magnetic order unreliable. In that functional the crystal's electrons nearly fill whole bands, so the real one may well be a semiconductor.", "Spin–orbit coupling takes the ground state's density of states at the Fermi level from 0.81 to 1.45 per eV per atom. So large a change may come from a sharp peak, and is then unreliable."]}, "run_times": {"this_property": ["r²SCAN single point with electric field gradients, with its SCF unconverged, 2 runs (40 atoms, spin-polarised): 16 min (72 k-points) and 31 min (120 k-points) on 16 vCPUs (AMD EPYC).", "r²SCAN single point with electric field gradients, 2 runs (40 atoms, spin-polarised): 37 min (72 k-points) and 50 min (120 k-points) on 32 vCPUs (Intel Xeon).", "Together these used 59 vCPU-hours."]}}